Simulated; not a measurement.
{"formula": "Cs2BaNp2S7", "space_group": "I4/mmm", "property": "magnetic ordering temperature, exchange couplings and magnons", "method": {"name": "r²SCAN linear response, with a classical Monte Carlo", "program": "The DFT code and UppASD 6.0.2", "known_error": "Our tests had too few crystals with such spins to give its error."}, "notes": ["These values belong to the calculated collinear order, which may well not be the real one, and another order would have others.", "The spins are turned slightly, with all the electrons free to relax, and the energy is mapped on E = −Σ J e·e over pairs of unit vectors, so a positive J favours parallel spins.", "The response is on a k-mesh of 80 points, with 252 empty bands and a smearing of 0.05 eV.", "The Curie–Weiss temperature is much rougher than an ordering temperature, and can have the wrong sign where couplings compete.", "With the same couplings, quantum spins S would have mean-field and Curie–Weiss temperatures (S + 1)/S times as large as these classical ones.", "An element's sites are numbered as they come in the structure.", "The remaining notes are on the crystal's structure and ground state.", "A partly filled 5f shell has several states in r²SCAN, and a calculation can end in one that is up to 0.1 eV per atom above the lowest, with another gap and another ranking of the magnetic orders.", "The ground state's moments on neptunium are the spins alone, without the orbital moments that spin–orbit coupling brings. The real moments on neptunium, and their order, may be quite different, or they may vanish.", "r²SCAN puts the filled 5f levels of neptunium too high and the empty ones too low, so the real gap may be much wider than r²SCAN's.", "With spin–orbit coupling a gap in r²SCAN+rVV10 is usually too narrow, so it needn't be nearer the real one than the gap without.", "r²SCAN+rVV10 can choose the wrong magnetic order, or give one to a crystal that really has none."], "caution": "Some of these results are doubtful; see the notes after them.", "structure": {"cell": {"a": 5.23, "c": 27.024}, "sites": [["Cs", "4e", 0, 0, 0.1836], ["Ba", "2a", 0, 0, 0], ["Np", "4e", 0, 0, 0.4052], ["S", "2b", 0, 0, 0.5], ["S", "4e", 0, 0, 0.3148], ["S", "8g", 0, 0.5, 0.0854]], "relaxed_in": "r²SCAN+rVV10", "starting_structure": "a calculated one from the Alexandria database"}, "values": {"neel_temperature_K": null}, "ground_state": {"method": "r²SCAN+rVV10", "program": "dft", "energy_above_hull_meV_per_atom": 70, "magnetic_order": "antiferromagnetic"}, "notes_on_the_results": {"notes": ["Because of the f moments of Np, none of the figures below is given as a value.", "In this calculation it is an insulator. Its spins are Np 2.08 μB, with what they induce around them. The moment on S2 (0.16 μB) counts as induced, and not as a spin. Spin–orbit coupling is left out, and the functional describes the f moments of Np badly, so what follows may be far from the truth.", "The chief couplings in meV, each with the first atom's number of such neighbours and how their spins lie: Np–Np −29.3 (1 at 5.12 Å, opposed), +4.8 (4 at 5.23 Å, half opposed), +1.3 (1 at 7.32 Å, parallel), +0.8 (2 at 7.32 Å, opposed), +0.3 (1 at 7.32 Å, parallel).", "All of one atom's couplings add up to: Np +28.7 meV. In such a sum each counts as positive where it favours this order. The model fades them out between 7 and 14 Å, and each sum is of the faded ones, though the chief couplings are given whole. In the model, parallel spins lie 17 meV per spin above this order, with the structure held.", "Cooled in UppASD, the model ends in another collinear order, 8.7 meV per spin below this order. That gain is 37.8% of the cooled state's energy. In that state the Np–Np pairs at 5.23 Å that are opposed in this order have a mean cosine of +1.00, and the Np–Np pairs at 7.32 Å that are parallel in this order have a mean cosine of −1.00.", "In a classical Monte Carlo (UppASD) the cooled state orders at 56 K, against 178 K in mean field. That state isn't the collinear order that was calculated. Couplings from small turns may not hold so far from the calculated order, so they suggest only that turning some spins would lower it. In one direction its order has next to no stiffness, since its layers or chains are hardly coupled or since couplings cancel, and a lone layer or chain of such spins never quite orders. So the Monte Carlo's figure is only an estimate: the temperature at which the order spreads across the finite sample that was simulated, or across one of its layers. Whether and where the real crystal orders would depend on its anisotropy and on quantum fluctuations, which are left out. The Curie–Weiss temperature is −24 K for these classical spins.", "The remaining notes are on the crystal's structure and ground state.", "In its magnetic order, a distortion strains the crystal by up to 0.5% and shifts atoms by up to 0.02 Å, which is averaged out in the structure that is given."]}, "run_times": {"this_property": ["r²SCAN single point (24 atoms, 25 k-points, spin-polarised, light settings): 43 s on 16 vCPUs (Intel Xeon).", "r²SCAN single point with exchange couplings (24 atoms, 80 k-points, spin-polarised): 27 min on 32 vCPUs (Intel Xeon).", "UppASD, classical Heisenberg Monte Carlo temperature scan with the model's ground state (4 spins and 122 couplings per cell, supercells of some thousands of spins): 38 s on 16 vCPUs (AMD EPYC).", "Together these used 15 vCPU-hours."]}}